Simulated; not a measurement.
{"formula": "SrO", "space_group": "P6_3/mmc", "property": "effective masses", "method": {"name": "r²SCAN without spin–orbit coupling or phonons, as the bare bands' conductivity masses, averaged over each edge's carriers at 300 K", "program": "The DFT code and BoltzTraP2 26.3.1", "known_error": "In our tests against HSE06 with spin–orbit coupling, r²SCAN's mean masses were 8% off for the electrons of 12 semiconductors and 13% off for the holes of nine, which were mostly too light."}, "notes": ["A carrier's mass is the harmonic mean over directions.", "The distance to the next band is the least at one k-point, among the states within 0.1 eV of the edge.", "The remaining notes are on the crystal's structure and ground state.", "The gap in r²SCAN is typically 20 to 30% too narrow, by our tests."], "caution": "Some of these results are doubtful; see the notes after them.", "values": {"electron_mass_mₑ": 0.75, "electron_masses_by_direction_mₑ": {"in the ab plane": 0.87, "along c": 0.59}, "electron_density_of_states_mass_mₑ": 1.7, "effective_density_of_conduction_states_at_300_K_per_cm3": 5.7e+19, "conduction_bottom_at": "M", "distance_to_the_next_conduction_band_eV": 2.41, "hole_mass_mₑ": 0.99, "hole_masses_by_direction_mₑ": {"in the ab plane": 3.1, "along c": 0.42}, "hole_density_of_states_mass_mₑ": 1.4, "effective_density_of_valence_states_at_300_K_per_cm3": 4.3e+19, "valence_top_at": "Γ", "distance_to_the_next_valence_band_eV": 0.71}, "measured": ["Measured on SrO (Fm-3m): electron mass 0.77 m_e (polaron, Hall mobility)."], "structure": {"cell": {"a": 3.547, "c": 6.209}, "sites": [["Sr", "2c", "1/3", "2/3", 0.25], ["O", "2a", 0, 0, 0]], "relaxed_in": "r²SCAN", "starting_structure": "a calculated one from the Open Quantum Materials Database"}, "ground_state": {"method": "r²SCAN", "program": "dft", "energy_above_hull_meV_per_atom": 91, "magnetic_order": "none"}, "notes_on_the_results": {"notes": ["HSE06 puts the conduction bottom at Γ, so the electrons' masses may differ from these.", "The remaining notes are on the crystal's structure and ground state.", "The crystal lies 91 meV per atom above another structure of this formula, a measured one (COD 7200689) in space group Fm-3m."]}, "run_times": {"this_property": ["r²SCAN single point with band energies, 5 runs (4 atoms, 196 k-points): from 5 s (bands at 76 k-points) to 8 s (bands at 320 k-points) on 4 vCPUs (AMD EPYC), summing to 33 s.", "BoltzTraP2, band interpolation and Boltzmann transport (4 atoms, 2 bands, 427 irreducible k-points): 12 s on 4 vCPUs (AMD EPYC).", "Together these used 3.0 vCPU-minutes."]}}